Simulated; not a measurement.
{"formula": "Ag4P2S7", "space_group": "C2/c", "property": "Seebeck coefficient against doping and temperature", "of": {"carriers": "holes"}, "method": {"name": "Boltzmann equation at a constant relaxation time, on HSE06's bands with spin–orbit coupling, as our own script fitted them to its levels and r²SCAN's", "program": "The DFT code and BoltzTraP2 26.3.1", "known_error": "In our only tests with gaps over 1 eV in r²SCAN, on three oxides and TiCoSb, whose gaps reach 2.2 eV, it fell short of all 14 measured coefficients, typically by a third. Our checks add no k-points between the lines that a note describes, so a value can occasionally be off by several times what they show, above all where many bands cross near an edge, as in a supercell."}, "notes": ["Each mass is that of one parabolic band with as many holes and the same conductivity or Seebeck coefficient.", "While one sign of carrier conducts, the coefficient depends on how the relaxation time changes with energy, and not on its length. The second set of values has scattering in proportion to the density of states, which in doped crystals missed measurements by more, nearly always falling short, and sometimes had the wrong sign.", "The highest power factor is sought among the dopings of 10¹⁷ to 10²¹ per cm³ that give the coefficient the carriers' own sign, and leave the Fermi level within 0.5 eV of the gap.", "Doping only moves the Fermi level in the static crystal's bands, which is crude at 10²¹ per cm³. Phonon drag and polarons are left out, and whether the crystal can be so doped or so heated isn't calculated.", "The remaining notes are on the crystal's structure and ground state.", "r²SCAN puts Cu's and Ag's filled d levels too high, so such a compound's gap is typically 0.6 to 1.1 eV too narrow, and can close."], "caution": "Some of these results are doubtful; see the notes after them.", "structure": {"cell": {"a": 10.881, "b": 6.547, "c": 16.333, "beta": 106.73}, "sites": [["Ag", "8f", 0.0394, 0.2153, 0.0538], ["Ag", "8f", 0.2421, 0.2084, 0.662], ["P", "8f", 0.1088, 0.1779, 0.8567], ["S", "4e", 0, -0.0024, 0.25], ["S", "8f", 0.0047, 0.3654, 0.5993], ["S", "8f", 0.1731, 0.064, 0.4359], ["S", "8f", 0.2439, 0.1786, 0.1766]], "relaxed_in": "r²SCAN", "starting_structure": "a measured one from the Crystallography Open Database"}, "values": {"net_doping_per_cm3": [1e+18, 1e+19, 1e+20, 1e+21], "seebeck_coefficient_microvolt_per_K": {"300 K": [599, 401, 207, 50], "600 K": [670, 472, 275, 91], "900 K": [710, 512, 314, 124]}, "seebeck_coefficient_with_scattering_by_density_of_states_microvolt_per_K": {"300 K": [567, 369, 177, 36], "600 K": [639, 441, 245, 63], "900 K": [677, 479, 281, 88]}, "seebeck_coefficient_by_axis_microvolt_per_K": {"best conducting": {"300 K": [591, 393, 200, 46], "600 K": [662, 464, 267, 85], "900 K": [702, 504, 306, 115]}, "second": {"300 K": [633, 435, 239, 64], "600 K": [697, 499, 300, 104], "900 K": [728, 529, 331, 132]}, "third": {"300 K": [590, 392, 194, 11], "600 K": [654, 456, 258, 106], "900 K": [733, 535, 341, 197]}}, "conductivity_over_relaxation_time_1e18_per_ohm_m_s": {"300 K": [0.018, 0.18, 1.7, 13], "600 K": [0.015, 0.15, 1.4, 12], "900 K": [0.012, 0.12, 1.2, 9.8]}, "conductivity_over_relaxation_time_by_axis_1e18_per_ohm_m_s": {"best conducting": {"300 K": [0.041, 0.41, 3.9, 27], "600 K": [0.032, 0.32, 3.1, 24], "900 K": [0.026, 0.26, 2.5, 20]}, "second": {"300 K": [0.0095, 0.095, 1.0, 11], "600 K": [0.01, 0.1, 1.0, 10], "900 K": [0.0094, 0.094, 0.93, 8.4]}, "third": {"300 K": [0.0026, 0.026, 0.25, 1.1], "600 K": [0.0019, 0.019, 0.18, 1.2], "900 K": [0.0016, 0.016, 0.15, 1.3]}}, "fermi_level_below_the_valence_band_top_eV": {"300 K": [-0.12, -0.06, 0.0, 0.14], "600 K": [-0.3, -0.18, -0.05, 0.12], "900 K": [-0.49, -0.31, -0.13, 0.09]}, "conductivity_mass_in_electron_masses": {"300 K": [1.6, 1.6, 1.6, 2.2], "600 K": [1.9, 1.9, 1.9, 2.4], "900 K": [2.3, 2.3, 2.4, 2.9]}, "seebeck_mass_in_electron_masses": {"300 K": [2.3, 2.3, 2.2, 1.7], "600 K": [2.0, 2.0, 1.9, 1.6], "900 K": [1.8, 1.8, 1.8, 1.6]}, "highest_power_factor_over_relaxation_time_1e10_W_per_m_K2_s": {"300 K": 7.8, "600 K": 14, "900 K": 17}, "doping_at_that_power_factor_per_cm3": {"300 K": 2e+20, "600 K": 3e+20, "900 K": 5e+20}, "seebeck_coefficient_at_that_power_factor_microvolt_per_K": {"300 K": 165, "600 K": 176, "900 K": 185}, "gap_of_these_bands_eV": 2.9}, "ground_state": {"method": "r²SCAN", "program": "dft", "energy_above_hull_meV_per_atom": 0, "magnetic_order": "none"}, "notes_on_the_results": {"notes": ["The bands are r²SCAN's, corrected by a fit to HSE06's own levels at 34 k-points. Near the edges the fit misses a point that is left out of it by about 5 meV, on average.", "The bands have a gap of 2.90 eV, against a gap of 2.18 eV in r²SCAN with spin–orbit coupling.", "The sums count the calculated bands' states within 1.2 eV of the band edges, with BoltzTraP2's limit on the Fermi function's argument (fd._FD_XMAX) set to 60. For the second set, our script finds the mean squared velocity at each energy in bins of 0.005 meV, on up to eight randomly shifted k-meshes.", "BoltzTraP2 interpolated the bands from 1,398 k-points that symmetry leaves distinct, and misses further points near the edges by about 1 meV. The crystal's lattice planes lie up to 15.6 Å apart, so each k-point near a band edge was put on a line of 16 across the zone, at right angles to those planes. As a check, the sums were repeated with lines of half as many, and with a Fourier series that is smoother from one line to the next, each time with other random shifts. That changes the given tables of Seebeck coefficients and conductivities by 4% or less, with a coefficient's size taken as at least 86 μV/K and at most 500.", "The values without an axis are for grains of all orientations side by side. In so low a symmetry the axes are the conductivity's principal ones, which are found anew at each doping and temperature. It can conduct under 5% as well along the third as it does at best, so the coefficient there is of little use."]}, "run_times": {"this_property": ["r²SCAN+SOC single point with band energies, 8 runs (26 atoms, 15 k-points): from 9 s (bands at 4 k-points) to 1.8 min (bands at 40 k-points) on 16 vCPUs, summing to 5.5 min.", "Gaussian-process model of a hybrid's correction to the bands, 3 runs: 2 to 3 s each on 4 vCPUs (AMD EPYC), summing to 7 s.", "HSE06+SOC single point with band energies, 5 runs (26 atoms, 9 k-points, bands at 6 k-points, light settings): 2.3 to 5.3 min each on 32 vCPUs (Intel Xeon), summing to 18 min.", "r²SCAN+SOC single point with band energies, 21 runs (26 atoms, 15 k-points): from 59 s (bands at 58 k-points) to 17 min (bands at 59 k-points) on 16 vCPUs (Intel Xeon), summing to 76 min.", "BoltzTraP2, band interpolation and Boltzmann transport, 3 runs (26 atoms, 20 bands): from 15 s (702 irreducible k-points) to 36 s (1,398 irreducible k-points) on 4 vCPUs (AMD EPYC), summing to 86 s.", "Together these used 31 vCPU-hours."]}}